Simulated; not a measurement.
{"formula": "Sr4Cu3Si", "space_group": "Pmm2", "property": "plasma frequency and Fermi velocity", "method": {"name": "r²SCAN", "program": "The DFT code and BoltzTraP2 26.3.1", "known_error": "In our tests on 28 metals, its plasma frequencies missed the measured ones by 13% in the median and were mostly too high, most of all in the magnets Fe and FeSn, at 1.7 and 2.6 times the measured."}, "notes": ["BoltzTraP2 interpolated the bands from 424 irreducible k-points. The sums over the Fermi surface are at 300 K, without spin–orbit coupling. The plasma frequency is Drude's, unscreened. All electrons are taken to have one mean free path λ, which isn't calculated. Correlations that make electrons heavier are left out.", "These are the figures of the magnetic order that is given, and can change much with that order."], "caution": "The crystal's structure or ground state is in some doubt; see the notes after the results.", "values": {"plasma_frequency_eV": 2.73, "rms_fermi_velocity_1e5_m_per_s": 3.88, "resistivity_times_mean_free_path_1e-16_ohm_m2": 28.5, "lowest_plasma_frequency_eV": 1.61, "highest_plasma_frequency_eV": 3.31, "resistivity_times_mean_free_path_along_best_axis_1e-16_ohm_m2": 20.2, "resistivity_times_mean_free_path_along_worst_axis_1e-16_ohm_m2": 69.8, "spin_polarisation_of_current_percent": -17}, "structure": {"cell": {"a": 4.378, "b": 4.672, "c": 11.058}, "sites": [["Sr", "1a", 0, 0, 0], ["Sr", "1b", 0, 0.5, 0.4991], ["Sr", "1c", 0.5, 0, 0.7159], ["Sr", "1d", 0.5, 0.5, 0.2134], ["Cu", "1a", 0, 0, 0.3077], ["Cu", "1b", 0, 0.5, 0.8207], ["Cu", "1c", 0.5, 0, 0.4067], ["Si", "1d", 0.5, 0.5, 0.9069]], "relaxed_in": "r²SCAN", "starting_structure": "a calculated one from the Alexandria database"}, "ground_state": {"method": "r²SCAN", "program": "dft", "energy_above_hull_meV_per_atom": 57, "magnetic_order": "ferromagnetic", "kind_of_order_is_decided_in_this_method": false}, "notes_on_the_results": {"notes": ["The plasma frequency is 3.31 eV along a, 2.96 along b and 1.61 along c, with a root mean square of 2.73.", "The resistivity times λ is 20.2 × 10⁻¹⁶ Ω m² along a, 24.2 along b and 69.8 along c, with a harmonic mean of 28.5.", "The mean plasma frequency is 1.76 eV for the majority spin and 2.08 eV for the minority spin, which add in squares. In these sums the two spins have 0.23 and 0.30 states per eV and atom, with root-mean-square velocities of 3.78 and 3.96 × 10⁵ m/s. With one relaxation time, the current's spin polarisation is 17%, in favour of the minority spin.", "The remaining notes are on the crystal's structure and ground state.", "The magnetic order is undecided, since no order with opposed spins was tried. DFT often gives a metal weak moments that the real one lacks, so this one's may not be real."]}, "run_times": {"this_property": ["r²SCAN single point with band energies, 5 runs (8 atoms, 384 k-points, spin-polarised): from 31 s (bands at 72 k-points) to 61 s (bands at 320 k-points) on 16 vCPUs (AMD EPYC), summing to 4.0 min.", "BoltzTraP2, band interpolation and Boltzmann transport, 3 runs (8 atoms): from 6 s (13 bands, 72 irreducible k-points) to 6 s (13 bands, 424 irreducible k-points) on 4 vCPUs (AMD EPYC), summing to 18 s.", "Together these used 65 vCPU-minutes."]}}